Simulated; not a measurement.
{"formula": "TiMnPt6", "space_group": "P4/mmm", "property": "relaxed structure and formation energy", "method": {"name": "r²SCAN", "program": "our DFT code", "known_error": "On magnetic metals in our tests, it missed measured formation enthalpies by 0.08 eV per atom and volumes by 2% on average. Its competing phases and elements may have used any of our builds. Put on one zero, their energies agreed within 0.13 meV per atom in nine of ten, but about one magnetic run in fifty ended in another state."}, "notes": ["A learned potential took the relaxation's first steps, and DFT finished it. No distortion of lower symmetry was looked for, except any that an order of spins or orbitals brings, so the crystal may be unstable against one.", "The values with spin–orbit coupling rest on a further run, with no atom moved and the spins started along c. All the others leave it out. In our tests on six compounds, our DFT code and VASP differed by 0.01 eV per atom on average in the coupling's effect on the formation energy.", "The hull is built from a list of measured and predicted phases of these elements, in the same method. Most of those were relaxed by a learned potential and then loosely by DFT, which in a few left the potential's cell as it was.", "In our tests the cohesive energies of 22 transition metals missed by 0.4 eV per atom on average, and a compound carries its elements' errors in proportion.", "The states at the Fermi level are averaged over about 0.1 eV.", "A label such as Pt1 counts that element's sites, in the structure's order.", "The formation energy is relative to ω-Ti (lower in r²SCAN than its usual form), antiferromagnetic δ-Mn (lower in r²SCAN than its usual form) and fcc Pt.", "Our list of phases has no other structure of this formula, so none was compared.", "r²SCAN can give a metal moments that are too large, or that the real one lacks, and can choose the wrong order."], "values": {"formation_energy_eV_per_atom": -0.748, "energy_above_hull_meV_per_atom": 0, "cohesive_energy_eV_per_atom": 6.0, "band_gap_eV": 0.0, "states_at_fermi_level_per_eV_per_atom": 0.66, "unenhanced_sommerfeld_coefficient_mJ_per_K2_per_mol_of_atoms": 1.57, "density_g_per_cm3": 17.61, "volume_Å3_per_atom": 15.01, "magnetic_order": "ferromagnetic", "kind_of_order_is_decided_in_this_method": true, "net_moment_μB_per_formula_unit": 4.97, "formation_energy_with_spin_orbit_eV_per_atom": -0.725, "band_gap_with_spin_orbit_eV": 0.0, "states_at_fermi_level_with_spin_orbit_per_eV_per_atom": 0.68, "dimensions_of_bonding": 3, "is_polar": false, "nearest_neighbours_Å": {"Pt–Pt": 2.75, "Ti–Pt": 2.75, "Mn–Pt": 2.77}, "neighbours": {"Ti": "12 Pt (8 at 2.75 and 4 at 2.77 Å) [cuboctahedron]", "Mn": "12 Pt (4 at 2.77 and 8 at 2.79 Å) [cuboctahedron]", "Pt1": "8 Pt at 2.75 Å and 4 Ti at 2.77 Å [cuboctahedron]", "Pt2": "4 Mn at 2.77 Å and 8 Pt at 2.79 Å [cuboctahedron]", "Pt3": "2 Ti at 2.75 Å, 8 Pt (2 at 2.75, 4 at 2.77 and 2 at 2.79 Å) and 2 Mn at 2.79 Å [cuboctahedron]"}, "shortest_distances_of_other_pairs_Å": {"Ti–Mn": 3.91, "Ti–Ti": 3.92, "Mn–Mn": 3.92}, "lowest_mixture_of_other_formulas": [{"formula": "Ti2MnPt9", "space_group": "P4/mmm", "share_of_atoms": 0.6, "formation_energy_eV_per_atom": -0.813, "structure_is_from": "Alexandria"}, {"formula": "TiMn3Pt12", "space_group": "P4/mmm", "share_of_atoms": 0.4, "formation_energy_eV_per_atom": -0.629, "structure_is_from": "Alexandria"}], "energy_above_that_mixture_meV_per_atom": -9}, "structure": {"cell": {"a": 3.92, "c": 7.815}, "sites": [["Ti", "1a", 0, 0, 0], ["Mn", "1b", 0, 0, 0.5], ["Pt", "1c", 0.5, 0.5, 0], ["Pt", "1d", 0.5, 0.5, 0.5], ["Pt", "4i", 0, 0.5, 0.2459]], "relaxed_in": "r²SCAN", "before_relaxation": {"source": "a calculated one from the Alexandria database", "space_group": "P4/mmm", "cell": {"a": 3.944, "c": 7.866}, "sites": [["Ti", "1a", 0, 0, 0], ["Mn", "1b", 0, 0, 0.5], ["Pt", "1c", 0.5, 0.5, 0], ["Pt", "1d", 0.5, 0.5, 0.5], ["Pt", "4i", 0, 0.5, 0.2468]]}}, "notes_on_the_results": {"notes": ["The relaxed crystal is itself among the listed phases, one from Alexandria."]}, "run_times": {"relaxation_and_ground_state": ["The learned potential PET-OMat, first guess at the structure, which DFT may not use (8 atoms): 6 s on 4 vCPUs (AMD EPYC).", "Our DFT code, r²SCAN single point, 10 runs (spin-polarised): from 9 s (8 atoms, 64 k-points) to 34 s (16 atoms, 196 k-points, light settings) on 4 vCPUs (AMD EPYC), summing to 3.7 min.", "Our DFT code, r²SCAN single point, 5 runs (spin-polarised): from 13 s (16 atoms, 192 k-points, light settings) to 42 s (32 atoms, 196 k-points) on 16 vCPUs (AMD EPYC), summing to 1.8 min.", "Our DFT code, r²SCAN relaxation (8 atoms, 294 k-points, spin-polarised, 4 steps): 11 s on 16 vCPUs (AMD EPYC).", "Our DFT code, r²SCAN single point with band energies (8 atoms, 784 k-points, bands at 186 k-points, spin-polarised): 21 s on 16 vCPUs (AMD EPYC).", "Our DFT code, r²SCAN single point with density of states (8 atoms, 144 k-points, 1,152-point k-mesh for the density of states, spin-polarised): 25 s on 4 vCPUs (AMD EPYC).", "Our DFT code, r²SCAN+SOC single point with density of states (8 atoms, 144 k-points, 1,152-point k-mesh for the density of states): 25 s on 16 vCPUs (AMD EPYC).", "Together these used 61 vCPU-minutes."]}}